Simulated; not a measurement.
{"formula": "Ti2CS", "space_group": "P6_3/mmc", "property": "the elastic constants, and the bulk, shear and Young's moduli", "method": {"name": "small strains, starting from the crystal as relaxed in vdW-DF2", "program": "VASP 6.6.1", "run_in": "vdW-DF2", "as_run": ["VASP strained the relaxed crystal, in vdW-DF2."], "in_general": "The cell is strained slightly along each independent direction, its atoms are relaxed, and the elastic constants are read from the stresses, in the ground state's own method and magnetic order. The moduli are Hill's means for a dense polycrystal at 0 K. They say how a perfect crystal gives at first, and nothing of when it yields or breaks. Our DFT code, VASP or ABINIT gives the forces and stresses, and our own scripts fit the constants to them. Outside our DFT code they also relax the atoms, and they correct VASP's stress for its cutoff."}, "notes": ["VASP strained the relaxed crystal, in vdW-DF2."], "structure": {"cell": {"a": 3.282, "c": 11.465}, "sites": [["Ti", "4f", "1/3", "2/3", 0.5976], ["C", "2a", 0, 0, 0], ["S", "2c", "1/3", "2/3", 0.25]], "relaxed_in": "vdW-DF2", "starting_structure": "a measured one from the Crystallography Open Database"}, "values": {"bulk_modulus_in_GPa": 154, "shear_modulus_in_GPa": 112, "Young's_modulus_in_GPa": 270}, "notes_on_the_results": {"notes": ["Elastic constants in GPa (atoms relaxed under strains of about 2%, x along a and y in the plane of a and b): C₁₁ = 289, C₁₂ = 84.6, C₁₃ = 81.4, C₃₃ = 311, C₄₄ = 122.", "A polycrystal, by Hill's mean: bulk modulus 154 GPa, shear modulus 112 GPa, Young's modulus 270 GPa, Poisson's ratio 0.21."]}, "run_times": {"this_calculation": ["The learned potential PET-OMat, finite-difference Hessian to precondition DFT's relaxation, 4 runs (8 atoms): 8 to 9 s each on 4 vCPUs (AMD EPYC), summing to 33 s.", "VASP, vdW-DF2 relaxation in a fixed cell for the elastic constants, 4 runs (8 atoms, 2,646 k-points, 3 steps): 6.8 to 32 min each on 16 vCPUs, summing to 67 min.", "Together these used 18 vCPU-hours."]}}